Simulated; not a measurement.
{"title": "The residual resistivity of CuAl2 (θ phase) with Mo on sites of Al, 11.9 for each 100 of all its sites, which is 18% of its Al sites", "composition, at.%": {"Cu": 33.3, "Al": 54.8, "Mo": 11.9}, "the perfect crystal": "CuAl2 (θ phase), I4/mcm (140)", "series": ["The residual resistivity of CuAl2 (θ phase) with Mo on sites of Al", "The residual resistivity of CuAl2 (θ phase) with defects, about 12 for each 100 of all the crystal's sites", "The residual resistivity of aluminides with Mo on sites of Al, about 12 for each 100 of all the crystal's sites"], "method": "The Kubo–Greenwood formula, summed by our own script on the levels and velocities of plane-wave PAW DFT in VASP 6.6.1, in r²SCAN, PBEsol and LDA, all on structures that PBEsol relaxed at 400 eV on 2×2×2 k-points. Each method has one self-consistent run on each cell, on 8 other inequivalent k-points, at 400 eV, with a Gaussian smearing of 0.1 eV and the PBE PAW datasets Al, Cu and Mo. The runs have no spin, and no moments were tried. A periodic cell conducts perfectly by itself, so each one's conductivity, as a mean over directions, was summed with an added scattering rate η of 0.1 to 0.5 eV (a Lorentzian's half width), and fitted to 1/(ρ + aη) + cη. The result is the cells' mean ρ, and the extrapolation is our own. The atoms are at rest, so it leaves out phonons, as well as grain boundaries, surfaces, spin–orbit coupling and localisation beyond the cell.", "structures found by": "Three supercells of different shapes each had 70 Cu and 140 Al sites. In each, 25 random Al atoms were replaced by Mo. Each cell was shaken and relaxed on the learned potential PET-MAD, and PBEsol then relaxed its atoms and its cell. The disorder is frozen in, and wasn't annealed. We didn't calculate whether the crystal would hold so much, or would hold it in this form, so a real film may instead have other defects, clusters or a second phase.", "our tests": "We compared about 680 of our results with about 3 defects for each 100 sites, in PBEsol, with the dilute limit by another method and program, which they needn't match exactly. In hosts with ample carriers, about 530 defects with no spin gave a median of 0.99 times that limit, with four fifths between 0.78 and 1.22 times, and all between 0.3 and 2.5. Another 70 weak scatterers, whose limit is under 5 µΩ·cm, gave 0.8 to 2.3 times, and 34 that were run with spin 0.2 to 1.9. In semimetals and other hosts with few carriers, 46 gave 0.1 to 3.3 times. That leaves out the cases that we call unresolved and ten whose guests lay in another place, and no larger amount was compared. The functionals share these errors, so their spread is no bound on them.", "lab check": "This method narrowly passed its lab check on crystals. r²SCAN (or PBEsol, for three with moments) was off by a factor of 1.32 on average, where our limit for passing is 1.35, against the measured residual resistivities of 21 crystals with 2 to 26% of vacancies or solutes. It gave 0.6 to 1.3 times the measured value, but 3.5 times for one nitride whose perfect crystal is unstable. It put in the right order all ten pairs that differ only in amount, and whose measured values differ by over 20%. None had interstitials or exchanged atoms, and none was of NiAl, TiN, Ru, Mo, Rh or Ir.", "doubts": ["Some of these results are doubtful; see the notes after them."], "results": {"r²SCAN": {"the residual resistivity, in µΩ·cm": 138, "the same from each cell alone, µΩ·cm": [152, 129, 134], "the same from η of 0.2 to 0.6 eV, µΩ·cm": 137, "the same for the perfect crystal, which should give zero, µΩ·cm": 0.8, "states at the Fermi level, per eV and atom": 0.39, "the perfect crystal's states there": 0.29}, "PBEsol": {"the residual resistivity, in µΩ·cm": 132, "the same from each cell alone, µΩ·cm": [144, 123, 129], "the same from η of 0.2 to 0.6 eV, µΩ·cm": 131, "the same for the perfect crystal, which should give zero, µΩ·cm": 0.7, "states at the Fermi level, per eV and atom": 0.42, "the perfect crystal's states there": 0.31}, "LDA": {"the residual resistivity, in µΩ·cm": 130, "the same from each cell alone, µΩ·cm": [143, 121, 127], "the same from η of 0.2 to 0.6 eV, µΩ·cm": 129, "the same for the perfect crystal, which should give zero, µΩ·cm": 0.7, "states at the Fermi level, per eV and atom": 0.42, "the perfect crystal's states there": 0.31}}, "the methods' range, as % of their mean": 6, "the resistivity over the number of defects for each 100 of all the sites, µΩ·cm": {"r²SCAN": 12, "PBEsol": 11, "LDA": 11}, "each element's rough share of the states at the Fermi level within the atoms' spheres, in r²SCAN, %": {"Cu": 31, "Al": 16, "Mo": 54}, "the relaxed cells, in PBEsol": {"density, g/cm³": 5.54, "the perfect crystal's density, g/cm³": 4.49, "swelling over the perfect crystal with as many sites, % by volume (unsure by 0.5 points or more)": -2.0, "the largest principal strain of any cell against the perfect crystal, at equal volumes, % (unsure by up to 2 points)": 3.3, "rms move of the atoms from their sites, Å": 0.22, "shortest and typical distance from an atom of the first element to the nearest of the second, Å": {"Mo–Mo": [2.27, 2.7], "Mo–Cu": [2.53, 2.64], "Mo–Al": [2.5, 2.63], "Cu–Cu": [2.32, 2.37], "Cu–Al": [2.36, 2.46], "Al–Al": [2.56, 2.73]}}, "the first cell": {"vectors, Å": [[-11.624, -6.023, 4.736], [-5.965, 12.299, -4.802], [-2.879, -9.127, -11.889]], "atoms, Å": [["Al", -16.67, -1.86, -9.73], ["Al", -15.63, -6.95, -7.17], ["Al", -15.51, -4.94, -9.77], ["Al", -16.51, -4.33, -7.25], ["Al", -13.61, 1.31, -11.98], ["Al", -12.67, -3.96, -9.49], ["Al", -12.61, -1.83, -11.82], ["Al", -13.75, -0.83, -9.55], ["Al", -9.81, -1.13, -11.84], ["Al", -9.73, 1.56, -14.38], ["Al", -10.7, 2.4, -11.98], ["Al", -12.49, -9.93, -4.85], ["Al", -12.79, -7.95, -7.29], ["Al", -13.66, -6.86, -4.82], ["Al", -9.57, -7.06, -7.15], ["Al", -9.56, -5.26, -9.49], ["Al", -10.98, -3.81, -7.22], ["Al", -7.95, 0.95, -12.03], ["Al", -6.84, -4.02, -9.59], ["Al", -7.08, -2.05, -12.09], ["Al", -8.06, -1.16, -9.5], ["Al", -7.77, -5.07, -7.1], ["Al", -12.47, 2.43, -9.49], ["Al", -6.44, -7.9, -7.15], ["Al", -7.65, -6.87, -4.71], ["Al", -5.03, -2.06, -9.49], ["Al", -3.72, -5.19, -9.53], ["Al", -4.77, -3.95, -7.16], ["Al", -10.56, -8.13, -4.78], ["Al", -15.57, -0.92, -7.17], ["Al", -15.53, 1.32, -9.8], ["Al", -16.62, 2.37, -7.26], ["Al", -13.88, 1.11, -7.17], ["Al", -12.8, -1.89, -7.04], ["Al", -10.55, 4.39, -9.58], ["Al", -9.71, 0.99, -9.4], ["Al", -10.76, 2.16, -7.02], ["Al", -1.86, -4.99, -7.09], ["Al", -6.69, 2.09, -9.6], ["Al", -7.72, 5.05, -9.91], ["Al", -9.51, -6.89, -2.43], ["Al", -9.77, -4.97, -4.84], ["Al", -10.87, -3.87, -2.53], ["Al", -7.98, 0.89, -7.12], ["Al", -6.66, -3.88, -4.74], ["Al", -6.88, -2.09, -7.17], ["Al", -8.01, -0.97, -4.77], ["Al", -16.7, -1.85, -4.82], ["Al", -3.88, -0.89, -7.19], ["Al", -15.57, -5.08, -4.74], ["Al", -4.76, -1.99, -4.72], ["Al", -9.69, 5.16, -6.94], ["Al", -3.49, -5.08, -4.86], ["Al", -4.72, -3.82, -2.31], ["Al", -13.6, -4.96, -2.5], ["Al", -12.48, -8.05, -2.4], ["Al", -13.58, -6.87, -0.01], ["Al", -16.37, 4.43, -4.79], ["Al", -15.71, -1.14, -2.43], ["Al", -15.63, 1.56, -4.83], ["Al", -16.73, 2.33, -2.38], ["Al", -7.69, -4.96, -2.34], ["Al", -12.85, 1.91, -4.78], ["Al", -12.41, 4.33, -7.24], ["Al", -13.59, 5.46, -4.76], ["Al", -13.99, 0.96, -2.45], ["Al", -12.58, -3.92, -0.06], ["Al", -12.88, -1.96, -2.72], ["Al", -14.03, -0.88, -0.04], ["Al", -10.1, -1.11, -2.48], ["Al", -9.83, 0.96, -4.73], ["Al", -10.93, 2.15, -2.39], ["Al", -7.84, 7.24, -7.36], ["Al", -6.95, 1.8, -4.51], ["Al", -6.93, 4.38, -7.28], ["Al", -7.96, 5.02, -4.63], ["Al", -10.78, -1.84, 0.15], ["Al", -15.47, 5.21, -2.24], ["Al", -9.59, -4.97, 0.03], ["Al", -10.74, -3.75, 2.44], ["Al", -6.87, -3.97, 0.11], ["Al", -6.75, -2.06, -2.23], ["Al", -7.86, -0.86, 0.08], ["Al", -3.75, -1.0, -2.14], ["Al", -4.04, 1.06, -4.92], ["Al", -4.91, 1.92, -2.37], ["Al", -1.9, 1.11, -2.22], ["Al", -6.87, 7.94, -4.81], ["Al", -0.74, -1.95, -2.44], ["Al", -1.77, -0.81, -0.02], ["Al", -13.63, 7.33, -2.15], ["Al", -12.68, 2.27, -0.05], ["Al", -12.56, 4.32, -2.15], ["Al", -9.87, 4.89, -2.43], ["Al", -9.61, 7.28, -4.76], ["Al", -10.84, 8.5, -2.33], ["Al", -9.8, 0.97, -0.05], ["Al", -13.64, -6.89, -9.64], ["Al", -8.02, 7.0, -2.38], ["Al", -6.83, 1.86, -0.32], ["Al", -11.02, -4.1, -11.98], ["Al", -4.12, 4.91, -2.51], ["Al", -15.83, 1.3, 0.11], ["Al", -10.52, -8.09, -9.53], ["Al", -9.58, -10.99, -9.39], ["Al", -7.95, -5.27, -12.0], ["Al", -6.51, -9.97, -9.79], ["Al", -7.5, -7.18, -9.69], ["Al", -16.88, -8.15, -9.63], ["Al", -12.6, -1.9, 2.33], ["Al", -5.06, -3.9, -11.97], ["Al", -13.54, -10.83, -7.29], ["Al", -18.34, -4.01, -9.6], ["Al", -18.3, -1.62, -11.99], ["Al", -19.45, -0.84, -9.34], ["Cu", -17.66, -6.15, -8.42], ["Cu", -6.1, -0.17, -10.72], ["Cu", -14.62, -2.82, -10.74], ["Cu", -14.74, -2.93, -8.36], ["Cu", -11.49, 0.2, -13.13], ["Cu", -11.67, 0.34, -10.76], ["Cu", -14.7, -9.0, -5.99], ["Cu", -14.49, -8.98, -3.68], ["Cu", -11.58, -6.01, -8.35], ["Cu", -11.58, -6.17, -5.99], ["Cu", -8.93, -3.21, -10.74], ["Cu", -8.81, -3.22, -8.32], ["Cu", -8.42, -8.92, -5.92], ["Cu", -14.54, 3.29, -8.35], ["Cu", -5.77, -5.88, -8.34], ["Cu", -5.69, -5.87, -5.9], ["Cu", -17.44, 0.24, -8.4], ["Cu", -17.41, 0.28, -6.05], ["Cu", -14.87, -2.97, -6.01], ["Cu", -14.86, -3.07, -3.63], ["Cu", -11.88, 0.34, -8.36], ["Cu", -11.84, 0.11, -5.97], ["Cu", -8.71, 2.92, -10.69], ["Cu", -8.73, 3.1, -8.33], ["Cu", -11.6, -6.08, -3.6], ["Cu", -11.54, -5.92, -1.23], ["Cu", -8.74, -3.07, -5.93], ["Cu", -8.72, -3.02, -3.55], ["Cu", -5.96, -0.03, -8.37], ["Cu", -5.95, -0.15, -5.97], ["Cu", -5.57, -5.86, -3.53], ["Cu", -11.62, 6.43, -5.95], ["Cu", -2.87, -2.88, -6.0], ["Cu", -2.76, -2.93, -3.57], ["Cu", -17.45, 0.29, -3.68], ["Cu", -5.88, 6.11, -6.0], ["Cu", -14.38, 3.44, -6.01], ["Cu", -14.39, 3.4, -3.59], ["Cu", -14.59, -3.04, -1.27], ["Cu", -2.96, 2.97, -3.62], ["Cu", -11.91, 0.07, -3.57], ["Cu", -11.98, 0.05, -1.21], ["Cu", -8.69, 3.05, -5.97], ["Cu", -8.97, 2.94, -3.62], ["Cu", -11.55, -5.88, 1.17], ["Cu", -11.42, -5.91, 3.5], ["Cu", -8.88, -2.94, -1.18], ["Cu", -8.78, -2.91, 1.21], ["Cu", -5.83, -0.17, -3.57], ["Cu", -5.8, -0.13, -1.19], ["Cu", -8.58, 9.27, -5.96], ["Cu", -8.53, 9.23, -3.56], ["Cu", -14.68, 3.06, -1.26], ["Cu", -17.61, -6.0, -10.74], ["Cu", -11.62, 6.36, -3.57], ["Cu", -11.59, 6.35, -1.19], ["Cu", -11.92, 0.16, 1.12], ["Cu", -14.78, -8.89, -8.42], ["Cu", -8.85, 2.88, -1.23], ["Cu", -11.53, -6.18, -10.73], ["Cu", -6.0, 6.06, -3.58], ["Cu", -8.97, -3.18, -13.11], ["Cu", -11.55, -11.93, -8.35], ["Cu", -11.68, -11.93, -5.95], ["Cu", -8.62, -9.13, -10.73], ["Cu", -8.45, -8.97, -8.31], ["Cu", -2.87, 3.16, -1.24], ["Cu", -5.81, -5.89, -10.78], ["Cu", -8.44, 3.22, -15.55], ["Cu", -8.56, 3.13, -13.05], ["Mo", -4.6, -7.95, -9.62], ["Mo", -13.74, -5.12, -7.09], ["Mo", -10.86, -1.84, -9.41], ["Mo", -9.6, 5.27, -11.95], ["Mo", -12.67, -3.93, -4.92], ["Mo", -14.17, -0.64, -4.81], ["Mo", -9.89, -1.04, -7.27], ["Mo", -17.97, -2.18, -7.23], ["Mo", -11.02, -2.17, -4.89], ["Mo", -5.49, 2.26, -6.93], ["Mo", -18.15, 2.6, -4.94], ["Mo", -11.27, 3.92, -4.81], ["Mo", -8.14, 0.54, -2.42], ["Mo", -5.28, 3.78, -4.86], ["Mo", -16.82, -3.74, -11.94], ["Mo", -4.88, -2.35, 0.11], ["Mo", -13.7, -5.04, -11.83], ["Mo", -12.48, -9.73, -9.51], ["Mo", -6.73, 3.79, -2.52], ["Mo", -5.35, 10.01, -4.78], ["Mo", -8.51, -0.65, -14.31], ["Mo", -15.4, -0.55, -11.85], ["Mo", -10.81, -9.67, -7.17], ["Mo", -3.61, 0.94, -0.14], ["Mo", -3.55, -6.95, -11.7]]}, "notes_on_the_results": {"doubts": ["A cell changed its shape by 3%, which a film's surroundings might not allow."]}, "run_times": ["relaxations with the learned potential PET-MAD, and not DFT, 4 runs (210 atoms): 43 to 79 s each on 4 vCPUs (AMD EPYC, Intel Xeon).", "PBEsol relaxation, in VASP, 9 runs (210 atoms): 405 to 7,535 s each on 32 vCPUs (AMD EPYC, Intel Xeon).", "r²SCAN single point with optical matrix elements, in VASP, 6 runs (210 atoms): 1,344 to 3,710 s each on 32 vCPUs (AMD EPYC, Intel Xeon).", "PBEsol single point with optical matrix elements, in VASP, 6 runs (210 atoms): 1,406 to 2,938 s each on 32 vCPUs (AMD EPYC, Intel Xeon).", "LDA single point with optical matrix elements, in VASP, 6 runs (210 atoms): 1,294 to 3,082 s each on 32 vCPUs (AMD EPYC, Intel Xeon)."]}